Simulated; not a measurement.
{"formula": "Eu3Bi2S4F4", "space_group": "I4/mmm", "property": "magnetic ground state among collinear orders", "method": {"name": "r²SCAN+rVV10", "program": "dft", "known_error": "On compounds whose moments are Eu's in our tests, it told rightly whether a magnet has a net moment or is an antiferromagnet in 40 of 65, gave a net moment to 25 of the 51 antiferromagnets, and gave moments to all 6 that have no magnetic order. Its competing phases and elements may have used one too. Put on one zero, their energies agreed within 0.13 meV per atom in nine of ten, but about one magnetic run in fifty ended in another state."}, "notes": ["The moments are spins alone, and a site's is that within a sphere whose radius is about 0.4 of its atom's shortest bond.", "A label such as Eu1 counts that element's sites, in the structure's order.", "The values with spin–orbit coupling rest on a further run, with no atom moved and the spins started along c. All the others leave it out.", "The polarisation is averaged over about 0.1 eV.", "Eu's filled 4f levels lie too high, and can add states of one spin at the Fermi level, so the polarisation may be far too large.", "r²SCAN puts Eu's filled 4f levels too high, which narrows the gap of a compound of divalent Eu or closes it, and its volume can be 5% too small."], "caution": "Some of these results are doubtful; see the notes after them.", "values": {"magnetic_order": "ferromagnetic", "kind_of_order_is_decided_in_this_method": false, "net_moment_μB_per_formula_unit": 20.35, "magnetisation_T": 0.91, "site_moments_μB": {"Eu1": 6.52, "Eu2": 6.64, "S1": -0.04}, "spin_polarisation_at_fermi_level_percent": 84, "with_spin_orbit": {"sizes_of_spin_moments_μB": {"Eu": {"from": 6.48, "to": 6.58}}, "net_spin_moment_μB_per_formula_unit": 20.2}, "without_it_on_the_same_k_points": {"sizes_of_spin_moments_μB": {"Eu": {"from": 6.52, "to": 6.64}}, "net_spin_moment_μB_per_formula_unit": 20.36}, "list_of_orders": [{"order": "parallel spins", "energy_meV_per_magnetic_atom": 0}, {"order": "spins opposed in none of the Eu1–Eu1 pairs at 4.05 Å, none of the Eu1–Eu2 pairs at 4.12 Å, none of the Eu2–Eu2 pairs at 5.72 Å, none at 5.92 Å and all at 10.49 Å", "energy_meV_per_magnetic_atom": 0.2}, {"order": "spins opposed in none of the Eu1–Eu1 pairs at 4.05 Å, half of the Eu1–Eu2 pairs at 4.12 Å, none of the Eu2–Eu2 pairs at 5.72 Å, all at 5.92 Å and all at 10.49 Å", "energy_meV_per_magnetic_atom": 0.5}, {"order": "spins opposed in half of the Eu1–Eu1 pairs at 4.05 Å, half of the Eu1–Eu2 pairs at 4.12 Å, all of the Eu2–Eu2 pairs at 5.72 Å, none at 5.92 Å and half at 10.49 Å", "energy_meV_per_magnetic_atom": 1.8}]}, "measured": ["Measured: saturation moment per atom 1.291 μB (polycrystal, saturation value of a Brillouin fit to M(H) at 5 K)."], "structure": {"cell": {"a": 4.044, "c": 32.041}, "sites": [["Eu", "2a", 0, 0, 0], ["Eu", "4e", 0, 0, 0.4076], ["Bi", "4e", 0, 0, 0.1994], ["S", "4e", 0, 0, 0.1194], ["S", "4e", 0, 0, 0.3005], ["F", "8g", 0, 0.5, 0.0427]], "relaxed_in": "r²SCAN+rVV10", "starting_structure": "a calculated one from the Open Quantum Materials Database"}, "ground_state": {"method": "r²SCAN+rVV10", "program": "dft", "energy_above_hull_meV_per_atom": 16}, "notes_on_the_results": {"notes": ["By their coarse meshes of k-points, the list's energies can be several meV off.", "The magnetic order is undecided, since the lowest states are too close to rank with confidence. One of them has opposed spins and no net moment, and the values are for another. The pairs that S bridges at over 140° are Eu–S–Eu at 5.72 Å (146°).", "This is the lowest state found from 13 collinear starts. The list's distances and energies, per Eu, are from rougher runs with fewer k-points, on the structure relaxed from parallel spins. With the two compared states relaxed and with the full k-points, the best other state lies 0.1 meV per Eu higher. The list leaves out further states, from +0.6 up.", "r²SCAN+rVV10 can choose the wrong magnetic order in a metal."]}}